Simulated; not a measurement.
{"formula": "Ba5Rh2Au2", "space_group": "Cmce", "property": "plasma frequency and Fermi velocity", "method": {"name": "r²SCAN", "program": "The DFT code and BoltzTraP2 26.3.1", "known_error": "In our tests on 28 metals, its plasma frequencies missed the measured ones by 13% in the median and were mostly too high, most of all in the magnets Fe and FeSn, at 1.7 and 2.6 times the measured."}, "notes": ["BoltzTraP2 interpolated the bands from 1128 irreducible k-points. The sums over the Fermi surface are at 300 K, without spin–orbit coupling. The plasma frequency is Drude's, unscreened. All electrons are taken to have one mean free path λ, which isn't calculated. Correlations that make electrons heavier are left out."], "values": {"plasma_frequency_eV": 1.58, "rms_fermi_velocity_1e5_m_per_s": 2.08, "resistivity_times_mean_free_path_1e-16_ohm_m2": 44.4, "lowest_plasma_frequency_eV": 1.44, "highest_plasma_frequency_eV": 1.72, "resistivity_times_mean_free_path_along_best_axis_1e-16_ohm_m2": 38.7, "resistivity_times_mean_free_path_along_worst_axis_1e-16_ohm_m2": 52.0}, "structure": {"cell": {"a": 16.589, "b": 8.503, "c": 8.378}, "sites": [["Ba", "4a", 0, 0, 0], ["Ba", "16g", 0.1294, 0.1715, 0.3323], ["Rh", "8f", 0, 0.1191, 0.608], ["Au", "8d", 0.2065, 0, 0]], "relaxed_in": "r²SCAN", "starting_structure": "a calculated one from the Alexandria database"}, "ground_state": {"method": "r²SCAN", "program": "dft", "energy_above_hull_meV_per_atom": 36, "magnetic_order": "none"}, "notes_on_the_results": {"notes": ["The plasma frequency is 1.72 eV along b, 1.57 along a and 1.44 along c, with a root mean square of 1.58. On their own k-mesh, these sums have 0.73 states per eV and atom at the Fermi level.", "The resistivity times λ is 38.7 × 10⁻¹⁶ Ω m² along b, 44.6 along a and 52.0 along c, with a harmonic mean of 44.4."]}, "run_times": {"this_property": ["r²SCAN single point with band energies, 10 runs (18 atoms, 90 k-points): from 23 s (bands at 32 k-points) to 5.1 min (bands at 320 k-points) on 16 vCPUs, summing to 20 min.", "BoltzTraP2, band interpolation and Boltzmann transport, 5 runs (18 atoms, 9 bands): from 2 s (69 irreducible k-points) to 7 s (1,128 irreducible k-points) on 4 vCPUs (AMD EPYC), summing to 17 s.", "Together these used 5.4 vCPU-hours."]}}